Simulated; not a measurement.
{"formula": "AgMg5O6", "space_group": "C2/m", "property": "orbital make-up of the electronic states", "method": {"name": "r²SCAN, with Löwdin's projections of the states", "program": "our DFT code", "known_error": "In our tests on 61 crystals, our DFT code and VASP agreed within 0.05 eV on a centre and 1 point on a share nine times in ten, but another choice of orbitals often changes a share by 10 to 60% of itself, and typically moves a centre by 0.1 eV, or by 0.3 for an early metal's d and 0.7 for a metal's p."}, "notes": ["Our DFT code projects the states on free atoms' orbitals, made orthogonal by Löwdin's method, and our own script averages over energy, so counts and shares are approximate.", "A shell's centre is the mean energy of the middle 80% of its filled states, over all its element's atoms, and its marks are the means around their 10% and 90% points. Its count includes its share of the bonds, so a formally empty shell has one too.", "What a shell has below the lowest energy that is counted, as in the 2s bands of N, O and F, is left out, so its count can be short.", "Energies are from the valence-band top, and states are counted down to −12 eV. A shell may have gaps between its marks, so its centre is a mean and needn't be a level. Weight in a distant band can pull a mark far out, and the centre too.", "The shares of the highest filled and the lowest empty state are means over any states that are degenerate with them. Those within 0.3 eV can differ, since a flatter band nearby can outweigh that state.", "The rest of the states lies in shells that aren't named, such as most elements' outer s, or in no orbital, as between the atoms. Most metals' empty p shells aren't projected on, so their neighbours' counts and shares take in part of that weight.", "The remaining notes are on the crystal's structure and ground state.", "r²SCAN can choose the wrong magnetic order, or give one to a crystal that really has none."], "caution": "The crystal's structure or ground state is in some doubt; see the notes after the results.", "values": {"filled_shells": {"Ag 4d": {"electrons_per_atom": 9.5, "centre_eV": -3.46, "lower_mark_eV": -5.4, "upper_mark_eV": -0.7}, "O 2p": {"electrons_per_atom": 5.4, "centre_eV": -2.81, "lower_mark_eV": -5.0, "upper_mark_eV": -1.1}}, "shares_within_0.3_eV_of_the_valence_band_top_percent": {"O 2p": 62, "Ag 4d": 34, "the rest": 4}, "shares_within_0.3_eV_of_the_conduction_band_bottom_percent": {"O 2p": 54, "Ag 4d": 41, "the rest": 5}, "shares_of_the_highest_filled_state_percent": {"O 2p": 64, "Ag 4d": 32, "the rest": 3}, "shares_of_the_lowest_empty_state_percent": {"O 2p": 50, "Ag 4d": 43, "the rest": 6}}, "structure": {"cell": {"a": 5.367, "b": 8.988, "c": 5.362, "beta": 112.58}, "sites": [["Ag", "2a", 0, 0, 0], ["Mg", "2d", 0, 0.5, 0.5], ["Mg", "4g", 0, 0.3361, 0], ["Mg", "4h", 0, 0.162, 0.5], ["O", "4i", 0.2742, 0, 0.7247], ["O", "8j", 0.2441, 0.3245, 0.7467]], "relaxed_in": "r²SCAN", "starting_structure": "a calculated one from the Alexandria database"}, "ground_state": {"method": "r²SCAN", "program": "our DFT code", "energy_above_hull_meV_per_atom": 86, "magnetic_order": "antiferromagnetic"}, "notes_on_the_results": {"notes": ["The remaining notes are on the crystal's structure and ground state.", "Without a U, the gap in r²SCAN of a compound with moments on an open d shell can be several times too narrow."]}, "run_times": {"this_property": ["Our DFT code, r²SCAN single point with density of states (24 atoms, 147 k-points, 864-point k-mesh for the density of states, spin-polarised): 81 s on 16 vCPUs (AMD EPYC)."]}}